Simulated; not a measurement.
{"formula": "AcPuO5", "space_group": "Immm", "property": "refractive index and optical absorption", "method": {"name": "r²SCAN by independent particles, moved to HSE06's gap, without excitons, local fields, phonons or spin–orbit coupling", "program": "dft", "known_error": "We have no test on magnets, and in our tests on 54 other crystals with direct gaps over 1.2 eV, it missed the refractive index measured below the gap by 3% on average."}, "notes": ["In a magnet one shift for all transitions is crude, and those within an ion's own shell, which colour many such crystals, are missing. With Pu, spin–orbit coupling could lower the edge by anything from almost nothing to about 1.2 eV, and no value from this spectrum is corrected for that. If p, d or f levels of Pu form a band edge, spin–orbit coupling mixes them, which can brighten a weak or forbidden transition, though not one that parity forbids, and can shrink the spread between polarisations. r²SCAN misplaces the f levels of Pu, so the transitions from or to them are unreliable.", "Spin–orbit coupling, which is left out, splits a partly filled f shell, and may change the gap and this spectrum markedly.", "The onsets share the error of HSE06's gap. We have no test on such magnets, and in our tests on four magnetic dioxides of actinides HSE06 missed the measured gap by 0.3 eV on average.", "The remaining notes are on the crystal's structure and ground state.", "A partly filled 5f shell has several states in r²SCAN, and a calculation can end in one that is up to 0.1 eV per atom above the lowest, with another gap and another ranking of the magnetic orders.", "r²SCAN puts the filled 5f levels of plutonium too high and the empty ones too low, so the real gap may be much wider than r²SCAN's, as it was by 1.5 to 2 eV in our tests of three dioxides.", "With spin–orbit coupling a gap in r²SCAN is usually too narrow, so it needn't be nearer the real one than the gap without.", "r²SCAN can choose the wrong magnetic order, or give one to a crystal that really has none."], "caution": "The crystal's structure or ground state is in some doubt; see the notes after the results.", "structure": {"cell": {"a": 4.232, "b": 6.774, "c": 8.724}, "sites": [["Ac", "2a", 0, 0, 0], ["Pu", "2c", 0.5, 0.5, 0], ["O", "2d", 0.5, 0, 0.5], ["O", "4h", 0, 0.2951, 0.5], ["O", "4i", 0, 0, 0.2859]], "relaxed_in": "r²SCAN", "starting_structure": "a guess, made by putting other elements into another crystal's structure, and relaxing or resizing it with learned potentials"}, "values": {"refractive_index_at_long_wavelengths": 2.14, "electronic_permittivity": 4.6, "refractive_index_at_589_nm": 2.26, "refractive_index_at_589_nm_by_polarisation": {"along a": 2.34, "along b": 2.24, "along c": 2.2}, "birefringence_at_long_wavelengths": 0.06, "birefringence_at_589_nm": 0.143, "abbe_number": 11, "onset_of_direct_absorption_at_1_per_μm_eV": 3.16, "onset_above_band_gap_eV": 0.21, "onset_of_direct_absorption_at_10_per_μm_eV": 3.28, "direct_absorption_at_589_nm_per_μm": 0, "efficiency_of_an_ideal_solar_cell_0.5_μm_thick_by_direct_absorption_percent": 3.0}, "ground_state": {"method": "r²SCAN", "program": "dft", "energy_above_hull_meV_per_atom": 41, "magnetic_order": "antiferromagnetic"}, "notes_on_the_results": {"notes": ["Every transition is moved up by 1.33 eV, which makes the least direct gap 3.06 eV, as in HSE06. The band gap in HSE06 is 2.95 eV, and without phonons nothing is absorbed between the two.", "The transition across r²SCAN's least direct gap is forbidden or nearly so: its Kane energy 2|p|²/m is under 0.01 eV. No transition at that point up to 3.0 eV higher has a mean Kane energy of 1 eV.", "Some polarisation reaches 1 per μm at 3.11 eV, and at 3.32 eV all of them do, a spread of 0.21 eV. By axis, it is first reached at 3.11 eV along a, 3.32 eV along b and 3.27 eV along c.", "Up to 10 eV, the mean ε₂, smoothed by 0.1 eV, has 5 peaks, of which the lowest in energy and the most prominent are 3.0 at 3.4 eV, 5.1 at 4.1 eV, 3.3 at 5.7 eV and 4.8 at 6.7 eV.", "Sunlight (AM1.5G) offers 2.1 mA/cm² above the band gap of 2.95 eV, of which a film 500 nm thick on a mirror, with no reflection at its front, absorbs 1.2 by direct transitions. With only the radiative loss of a perfect absorber with that gap, a film's efficiency would be 3.0%.", "The remaining notes are on the crystal's structure and ground state.", "Another structure of this formula, one from Alexandria in space group C2/c, lies 29 meV per atom below the crystal.", "The ground state's moments on plutonium are the spins alone, without the orbital moments that spin–orbit coupling brings. The real moments on plutonium, and their order, may be quite different, or they may vanish."]}, "run_times": {"this_property": ["HSE06 single point with band energies, 2 runs (14 atoms, 45 k-points, bands at 7 k-points, spin-polarised): 14 min each on 32 vCPUs (Intel Xeon).", "PBEsol+U single point, 2 runs (14 atoms, 12 k-points, spin-polarised): 17 to 18 s each on 4 vCPUs (Intel Xeon).", "PBEsol+U search for the lowest filling of the orbitals (14 atoms, 12 k-points, spin-polarised, light settings): 42 s on 4 vCPUs (Intel Xeon).", "r²SCAN single point with independent-particle optics, 2 runs (14 atoms, 144 k-points, spin-polarised): 46 s (1 k-point for the optics, 70 empty bands) and 17 min (98 empty bands, k·p interpolation between the k-points) on 16 vCPUs (Intel Xeon).", "Together these used 20 vCPU-hours."]}}